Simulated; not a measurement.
{"formula": "ScMnSb2", "space_group": "P4/nmm", "property": "magnetocrystalline anisotropy and orbital moments", "method": {"name": "r²SCAN with spin–orbit coupling, in the projected form, by second variation, summed by tetrahedra", "program": "dft", "known_error": "On 20 ferromagnetic metals in our tests, given their measured structures and orders, it had the measured easy direction for 16 and the anisotropy constant within a factor of two for 10, but another order can reverse its sign. r²SCAN has no unique form for spins that can tilt. On 60 random magnets with small cells, in the DFT code but with smearing, older PAW data and coarser k-meshes, the spin–orbit part in its multicollinear form, which we trust less, differed from the projected form's by a median of 21%, and had the other sign for 6. In the projected form, second variation came within 10% of self-consistent runs for 56 of the 58 of those that had both."}, "notes": ["These values belong to the calculated collinear order, which may well not be the real one, and another order would have others.", "The anisotropy is for 0 K, and includes the dipolar energy. We haven't tested the orbital moments against measurements.", "The remaining notes are on the crystal's structure and ground state.", "r²SCAN can give a metal moments that are too large, or that the real one lacks, and can choose the wrong order."], "caution": "The crystal's structure or ground state is in some doubt; see the notes after the results.", "structure": {"origin_choice": 2, "cell": {"a": 4.19, "c": 10.203}, "sites": [["Sc", "2c", 0.25, 0.25, 0.2742], ["Mn", "2a", 0.75, 0.25, 0], ["Sb", "2b", 0.75, 0.25, 0.5], ["Sb", "2c", 0.25, 0.25, 0.8181]], "relaxed_in": "r²SCAN", "starting_structure": "a calculated one from the Alexandria database"}, "values": {"anisotropy_constant_MJ_per_m3": 0.23, "anisotropy_energy_meV_per_magnetic_atom": 0.13, "easy_axis": "c", "direction_is_clear_of_the_k_point_error": true, "orbital_moments_μB": {"spins along c": {"Sc": 0.008, "Mn": 0.019}, "spins along a": {"Sc": -0.003, "Mn": 0.026}}}, "ground_state": {"method": "r²SCAN", "program": "dft", "energy_above_hull_meV_per_atom": 119, "magnetic_order": "antiferromagnetic", "kind_of_order_is_decided_in_this_method": false}, "notes_on_the_results": {"notes": ["In the calculated order, spins are parallel out to 9.37 Å, and opposed in all of the Mn–Mn pairs at 10.20 Å and in all at 10.62 Å. The real crystal's pattern can be another.", "Spin–orbit coupling is added to the collinear state by second variation. In r²SCAN the spin moments within atomic spheres are Sc ±0.07, Mn ±4.09 μB.", "The easy axis is c. Spins at right angles to it, along a, cost 0.131 meV per magnetic atom more, so K = 0.234 MJ/m³, to within about 0.096 from the k-points and how they are summed.", "In meV per magnetic atom, the energy along a less that along c is made of +0.339 from spin–orbit coupling in second variation with smearing, +0.032 from removing the smearing and −0.240 from the dipolar fields between the atoms (without a sample's shape). Half the change in each element's spin–orbit energy is Sc +0.004, Mn −0.070, Sb +0.340. That splits what two elements cause together equally between them, and would add up to the first part if second order were exact.", "Orbital moments are means over a site's atoms, projected on orthogonalised (Löwdin) atomic orbitals, in second variation, and positive where parallel to the atom's spin.", "The dipolar part is summed over the spin density of the run without spin–orbit coupling. It leaves out each atom's field on itself, taking an atom to be all the points that lie nearest to it.", "In its projected form, r²SCAN sees the spin density only along the direction that is being tested, so a tilt of the spins away from that direction has no exchange field.", "The finest k-mesh has 4,374 points. The directions' energies are summed on it by tetrahedra, which have no smearing but converge more slowly with the k-mesh. The density, the spin and orbital moments and the elements' shares have a Gaussian smearing of 0.1 eV. The PAW data and the cutoff, of 528 eV, are the defaults of the DFT code.", "The remaining notes are on the crystal's structure and ground state.", "The magnetic order is undecided, since the lowest states are too close to rank with confidence."]}, "run_times": {"this_property": ["r²SCAN single point (16 atoms, 162 k-points, spin-polarised): 45 s on 8 vCPUs (Intel Xeon).", "NumPy and SciPy, dipolar sum over the spin density: 10 s on 8 vCPUs (Intel Xeon).", "r²SCAN single point with force-theorem magnetic anisotropy, continued from the converged state, 3 runs (16 atoms, 162 k-points, spin-polarised): from 4.3 min to 21 min (4,374-point k-mesh for the non-self-consistent bands) on 8 vCPUs (Intel Xeon), summing to 40 min.", "Together these used 5.5 vCPU-hours."]}}